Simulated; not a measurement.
{"formula": "In2GeS", "space_group": "I-42d", "property": "infrared spectrum", "method": {"name": "r²SCAN+rVV10, from the harmonic vibrations at Γ and the Born charges, with the response to a field in r²SCAN", "program": "our DFT code", "known_error": "In our tests of r²SCAN on 200 measured infrared and Raman lines of 41 crystals, half of the frequencies were within 1.6% and nine in ten within 7%, soft ones worst, but no intensity was compared with a measurement."}, "notes": ["By symmetry, the optical modes are A1 + 3B1, seen in Raman spectra alone; 3B2 + 6E, seen in both Raman and infrared spectra; and 2A2, seen in neither.", "The lines are at their harmonic, transverse frequencies. Stability away from Γ wasn't calculated. Intensities are areas, averaged over directions and for a mole of the formula as it's written. A relative one has the largest as 100, and is null where symmetry forbids the line. Brackets give the direction of the field that is absorbed. Only the main shares of the kinetic energy are given. A line with no motion named may still stretch bonds."], "caution": "The crystal's structure or ground state is in some doubt; see the notes after the results.", "structure": {"cell": {"a": 5.979, "c": 12.264}, "sites": [["In", "8d", 0.2425, 0.25, 0.125], ["Ge", "4a", 0, 0, 0], ["S", "4b", 0, 0, 0.5]], "relaxed_in": "r²SCAN+rVV10", "starting_structure": "a calculated one from the Alexandria database"}, "values": {"infrared_active_lines": 9, "strongest_line_cm-1": 229, "its_intensity_km_per_mol": 889, "total_intensity_km_per_mol": 1557, "highest_polar_longitudinal_frequency_cm-1": 273, "lines": [{"frequency_cm-1": 50, "symmetry": "E (⊥ c)", "relative_intensity": 0, "raman_active": true, "kinetic_energy": "In 76%, Ge 20%"}, {"frequency_cm-1": 61, "symmetry": "E (⊥ c)", "relative_intensity": 0, "raman_active": true, "kinetic_energy": "In 83%"}, {"frequency_cm-1": 76, "symmetry": "B2 (∥ c)", "relative_intensity": 0, "raman_active": true, "kinetic_energy": "In 80%, Ge 15%"}, {"frequency_cm-1": 79, "symmetry": "B1", "relative_intensity": null, "raman_active": true, "kinetic_energy": "In 79%, Ge 19%"}, {"frequency_cm-1": 137, "symmetry": "A2", "relative_intensity": null, "raman_active": false, "kinetic_energy": "In 100%"}, {"frequency_cm-1": 141, "symmetry": "A1", "relative_intensity": null, "raman_active": true, "kinetic_energy": "In 100%"}, {"frequency_cm-1": 173, "symmetry": "A2", "relative_intensity": null, "raman_active": false, "kinetic_energy": "In 100%"}, {"frequency_cm-1": 205, "symmetry": "E (⊥ c)", "relative_intensity": 1, "raman_active": true, "kinetic_energy": "Ge 71%, S 20%", "motion": "stretches In–Ge"}, {"frequency_cm-1": 212, "symmetry": "B2 (∥ c)", "relative_intensity": 54, "raman_active": true, "kinetic_energy": "S 86%", "motion": "stretches In–S"}, {"frequency_cm-1": 220, "symmetry": "B1", "relative_intensity": null, "raman_active": true, "kinetic_energy": "Ge 51%, S 43%", "motion": "stretches In–Ge"}, {"frequency_cm-1": 229, "symmetry": "E (⊥ c)", "relative_intensity": 100, "raman_active": true, "kinetic_energy": "S 56%, In 27%, Ge 17%", "motion": "stretches In–S"}, {"frequency_cm-1": 230, "symmetry": "B1", "relative_intensity": null, "raman_active": true, "kinetic_energy": "S 55%, Ge 30%, In 15%", "motion": "stretches In–S"}, {"frequency_cm-1": 234, "symmetry": "E (⊥ c)", "relative_intensity": 11, "raman_active": true, "kinetic_energy": "S 68%, Ge 16%, In 16%", "motion": "stretches In–S"}, {"frequency_cm-1": 248, "symmetry": "B2 (∥ c)", "relative_intensity": 4, "raman_active": true, "kinetic_energy": "Ge 63%, In 37%", "motion": "stretches In–Ge"}, {"frequency_cm-1": 251, "symmetry": "E (⊥ c)", "relative_intensity": 4, "raman_active": true, "kinetic_energy": "Ge 40%, S 39%, In 20%", "motion": "stretches In–Ge and In–S"}]}, "ground_state": {"method": "r²SCAN+rVV10", "program": "our DFT code", "energy_above_hull_meV_per_atom": 33, "magnetic_order": "none"}, "repeats": [{"of": "the infrared spectrum", "report": ["Where the record gives no value, any figure that this repeat has for it isn't a value either.", "The force constants were calculated again, by displacements in VASP with r²SCAN+rVV10, on the first calculation's structure, with no atom relaxed again. The highest mode lies at 250 cm⁻¹. The line at 229 cm⁻¹ moves to 229. The strengths weren't repeated, so the choice of the strongest line is the first calculation's. In r²SCAN+rVV10 the least direct gap is only 0.40 eV, and under 1 eV VASP's response needs more k-points than we give it time for.", "A value that rests on strengths which weren't repeated (here the strength of the strongest infrared line; the strength per volume of all the infrared lines; the share of the strongest infrared line in the strength of all) isn't checked by this."], "run_times": {"this_calculation": ["Our DFT code, r²SCAN+rVV10 finite-difference Γ-point phonons with their ground state (8 atoms, 800 k-points): 3.2 min on 16 vCPUs (AMD EPYC)."]}}], "notes_on_the_results": {"notes": ["The Born charges, as means over directions and each element's atoms, are 2.40 for In, −1.17 for Ge and −3.63 for S.", "The remaining notes are on the crystal's structure and ground state.", "In r²SCAN+rVV10, a gap as narrow as this crystal's is often half the real one, or less."]}, "run_times": {"this_property": ["Our DFT code, r²SCAN+rVV10 finite-difference Γ-point phonons with their ground state (8 atoms, 200 k-points): 54 s on 16 vCPUs (AMD EPYC).", "Our DFT code, r²SCAN DFPT permittivity and Born charges with their ground state (8 atoms, 200 k-points, further k-points of its own for the field's response): 33 s on 16 vCPUs (AMD EPYC).", "Together these used 23 vCPU-minutes."]}}